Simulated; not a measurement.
{"material": "amorphous Hf₀.₉Si₀.₁O₂ on GaN", "family": "amorphous insulators on GaN and silicon carbide", "design": {"channel": "GaN", "host": "Hf", "guest": "Si", "share": 0.1, "nitrogen": 0}, "what": "one periodic stack of amorphous Hf₀.₉Si₀.₁O₂ and GaN(0001), with two interfaces", "formula": "Ga120Hf32H18N120O81Si4", "method": "Quenched from the melt with the learned potential PET-MAD, and partly relaxed in r²SCAN with the channel's inner planes held. The barriers use this stack's line-up, HSE06 edges for the channel, and dielectric-dependent PBE0 edges for the vibrating glass. The channel is two mirrored halves, whose backs are capped with hydrogen and face each other across a gap.", "check_against_measurements": {"summary": "Barriers for holes were compared with 18 photoemission values from three groups, mostly of simple oxides on GaN. A change of insulator within one group's values was 0.63 eV off, against 1.03 eV for predicting no change, but among the metal oxides alone it was hardly better than predicting no change. Barriers for electrons failed the same check (1.6 eV off, no better than no change), and oxynitrides, the interface's own dipole and the other properties are unchecked.", "properties": {"barrier for holes": {"bar": "missed, with an error in a change of 0.63 eV, where 0.5 was allowed and predicting no change gives 1.03", "least_change_taken_as_resolved": "0.65 eV"}}, "failed": {"barrier for electrons": "an error in a change of 1.63 eV, against a bar of 0.50 and 1.60 for predicting no change"}}, "known_limit": "Against 12 measured cases on GaN and SiC, ten of this method's conduction edges were within about 0.8 eV, as often high as low. MgO's was about 3 eV too low, and that of an oxide of Al and Ti 1.5 eV too high. So a change in the barrier for electrons between insulators was no better than predicting none.", "caveats": ["By our own rule, a cell is partly crystallised if its cations' strongest Bragg peak is over half a perfect crystal's. Glassy ones have 0.15 to 0.4 of it, and some lie between.", "The hybrid's gaps of these glasses can miss those of real films by about 2 eV either way. Silica's is 9.9 eV against a measured 8.9 (Afanas'ev and Stesmans, 2000), and MgO's barriers on GaN are 2.3 eV for holes and 0.1 for electrons, against a measured 1.2 and 2.8 (Supardan and colleagues, 2019)."], "against_photoemission": "This very pair wasn't compared. In the check's HfO₂ on GaN, the barrier for holes is 0.31 eV above the median of 2 series of measurements (whose values span 1.3 eV). This design may miss by another amount.", "quench_ps": 13.8, "partly_crystallised": false, "strongest_bragg_peak_of_the_cations": 0.2, "barriers_ev": {"electrons": 2.176, "holes": 1.145}, "r2scan_gap_at_one_k_point_ev": 2.317, "largest_force_left_ev_angstrom": 0.081, "structure_from_learned_potential": {"lattice_angstrom": [[9.567, 5.524, 0.0], [-9.567, 5.524, 0.0], [0.0, 0.0, 46.523]], "sites_fractional": [["Ga", 0.9978, 0.4993, 0.6049], ["Ga", 0.1684, 0.8349, 0.6067], ["Ga", 0.0015, 0.9994, 0.6039], ["Ga", 0.1691, 0.3405, 0.6033], ["Ga", 0.3407, 0.6701, 0.605], ["Ga", 0.3351, 0.1659, 0.603], ["Ga", 0.5001, 0.4975, 0.6036], ["Ga", 0.67, 0.8306, 0.6002], ["Ga", 0.5018, 0.9955, 0.5994], ["Ga", 0.6671, 0.3308, 0.5992], ["Ga", 0.8345, 0.6643, 0.601], ["Ga", 0.8376, 0.1676, 0.6039], ["N", 0.1688, 0.6672, 0.5924], ["N", 0.3333, 0.9973, 0.5891], ["N", 0.1677, 0.1692, 0.591], ["N", 0.3364, 0.5034, 0.5891], ["N", 0.5028, 0.8302, 0.5879], ["N", 0.4991, 0.3315, 0.5886], ["N", 0.6668, 0.6621, 0.5884], ["N", 0.8373, 0.0011, 0.5892], ["N", 0.6703, 0.1642, 0.5883], ["N", 0.8352, 0.4988, 0.5883], ["N", 0.0028, 0.8334, 0.5896], ["N", 0.0011, 0.3364, 0.5892], ["Ga", 0.1671, 0.667, 0.5489], ["Ga", 0.3321, 0.9991, 0.5473], ["Ga", 0.1666, 0.1673, 0.548], ["Ga", 0.3337, 0.5008, 0.5476], ["Ga", 0.4996, 0.8317, 0.5465], ["Ga", 0.4991, 0.3333, 0.5469], ["Ga", 0.6662, 0.6652, 0.5468], ["Ga", 0.8346, 0.001, 0.5473], ["Ga", 0.6679, 0.1662, 0.5466], ["Ga", 0.8347, 0.5002, 0.5467], ["Ga", 0.0013, 0.8339, 0.5477], ["Ga", 0.0002, 0.3342, 0.5476], ["N", 0.0, 0.5, 0.5335], ["N", 0.1667, 0.8333, 0.5335], ["N", 0.0, 0.0, 0.5335], ["N", 0.1667, 0.3333, 0.5335], ["N", 0.3333, 0.6667, 0.5335], ["N", 0.3333, 0.1667, 0.5335], ["N", 0.5, 0.5, 0.5335], ["N", 0.6667, 0.8333, 0.5335], ["N", 0.5, 0.0, 0.5335], ["N", 0.6667, 0.3333, 0.5335], ["N", 0.8333, 0.6667, 0.5335], ["N", 0.8333, 0.1667, 0.5335], ["Ga", 0.0, 0.5, 0.4914], ["Ga", 0.1667, 0.8333, 0.4914], ["Ga", 0.0, 0.0, 0.4914], ["Ga", 0.1667, 0.3333, 0.4914], ["Ga", 0.3333, 0.6667, 0.4914], ["Ga", 0.3333, 0.1667, 0.4914], ["Ga", 0.5, 0.5, 0.4914], ["Ga", 0.6667, 0.8333, 0.4914], ["Ga", 0.5, 0.0, 0.4914], ["Ga", 0.6667, 0.3333, 0.4914], ["Ga", 0.8333, 0.6667, 0.4914], ["Ga", 0.8333, 0.1667, 0.4914], ["N", 0.1667, 0.6667, 0.4777], ["N", 0.3333, 1.0, 0.4777], ["N", 0.1667, 0.1667, 0.4777], ["N", 0.3333, 0.5, 0.4777], ["N", 0.5, 0.8333, 0.4777], ["N", 0.5, 0.3333, 0.4777], ["N", 0.6667, 0.6667, 0.4777], ["N", 0.8333, 1.0, 0.4777], ["N", 0.6667, 0.1667, 0.4777], ["N", 0.8333, 0.5, 0.4777], ["N", 0.0, 0.8333, 0.4777], ["N", 1.0, 0.3333, 0.4777], ["Ga", 0.1667, 0.6667, 0.4356], ["Ga", 0.3333, 1.0, 0.4356], ["Ga", 0.1667, 0.1667, 0.4356], ["Ga", 0.3333, 0.5, 0.4356], ["Ga", 0.5, 0.8333, 0.4356], ["Ga", 0.5, 0.3333, 0.4356], ["Ga", 0.6667, 0.6667, 0.4356], ["Ga", 0.8333, 1.0, 0.4356], ["Ga", 0.6667, 0.1667, 0.4356], ["Ga", 0.8333, 0.5, 0.4356], ["Ga", 0.0, 0.8333, 0.4356], ["Ga", 1.0, 0.3333, 0.4356], ["N", 0.0, 0.5, 0.4219], ["N", 0.1667, 0.8333, 0.4219], ["N", 0.0, 0.0, 0.4219], ["N", 0.1667, 0.3333, 0.4219], ["N", 0.3333, 0.6667, 0.4219], ["N", 0.3333, 0.1667, 0.4219], ["N", 0.5, 0.5, 0.4219], ["N", 0.6667, 0.8333, 0.4219], ["N", 0.5, 0.0, 0.4219], ["N", 0.6667, 0.3333, 0.4219], ["N", 0.8333, 0.6667, 0.4219], ["N", 0.8333, 0.1667, 0.4219], ["Ga", 0.0, 0.5, 0.3798], ["Ga", 0.1667, 0.8333, 0.3798], ["Ga", 0.0, 0.0, 0.3798], ["Ga", 0.1667, 0.3333, 0.3798], ["Ga", 0.3333, 0.6667, 0.3798], ["Ga", 0.3333, 0.1667, 0.3798], ["Ga", 0.5, 0.5, 0.3798], ["Ga", 0.6667, 0.8333, 0.3798], ["Ga", 0.5, 0.0, 0.3798], ["Ga", 0.6667, 0.3333, 0.3798], ["Ga", 0.8333, 0.6667, 0.3798], ["Ga", 0.8333, 0.1667, 0.3798], ["N", 0.1667, 0.6667, 0.366], ["N", 0.3333, 1.0, 0.366], ["N", 0.1667, 0.1667, 0.366], ["N", 0.3333, 0.5, 0.366], ["N", 0.5, 0.8333, 0.366], ["N", 0.5, 0.3333, 0.366], ["N", 0.6667, 0.6667, 0.366], ["N", 0.8333, 1.0, 0.366], ["N", 0.6667, 0.1667, 0.366], ["N", 0.8333, 0.5, 0.366], ["N", 0.0, 0.8333, 0.366], ["N", 1.0, 0.3333, 0.366], ["H", 0.3333, 1.0, 0.3441], ["H", 0.1667, 0.1667, 0.3441], ["H", 0.3333, 0.5, 0.3441], ["H", 0.5, 0.8333, 0.3441], ["H", 0.6667, 0.6667, 0.3441], ["H", 0.6667, 0.1667, 0.3441], ["H", 0.8333, 0.5, 0.3441], ["H", 0.0, 0.8333, 0.3441], ["H", 1.0, 0.3333, 0.3441], ["Ga", 0.9949, 0.4903, 0.9991], ["Ga", 0.1592, 0.8337, 0.0011], ["Ga", 0.9894, 0.9927, 0.0017], ["Ga", 0.1566, 0.3229, 0.0003], ["Ga", 0.3263, 0.664, 0.9966], ["Ga", 0.327, 0.1654, 0.0027], ["Ga", 0.4902, 0.4966, 0.9992], ["Ga", 0.6576, 0.8253, 0.998], ["Ga", 0.4968, 0.9959, 0.9985], ["Ga", 0.6627, 0.3318, 0.007], ["Ga", 0.8278, 0.663, 0.0005], ["Ga", 0.828, 0.1611, 0.999], ["N", 0.1601, 0.6636, 0.0118], ["N", 0.3333, 0.9986, 0.0138], ["N", 0.1561, 0.1588, 0.0158], ["N", 0.3215, 0.4961, 0.013], ["N", 0.4938, 0.8286, 0.0124], ["N", 0.4974, 0.3344, 0.0145], ["N", 0.6594, 0.6623, 0.0136], ["N", 0.8211, 0.9932, 0.0132], ["N", 0.6613, 0.1626, 0.0128], ["N", 0.8314, 0.4974, 0.0137], ["N", 0.9931, 0.828, 0.0152], ["N", 0.9905, 0.3252, 0.0151], ["Ga", 0.1666, 0.666, 0.0548], ["Ga", 0.3339, 0.9997, 0.0558], ["Ga", 0.1646, 0.166, 0.0566], ["Ga", 0.3311, 0.4998, 0.055], ["Ga", 0.4992, 0.8319, 0.0549], ["Ga", 0.4985, 0.3343, 0.0568], ["Ga", 0.6656, 0.6667, 0.0553], ["Ga", 0.8315, 0.999, 0.0554], ["Ga", 0.6664, 0.1643, 0.0561], ["Ga", 0.8355, 0.5017, 0.0563], ["Ga", 0.9995, 0.833, 0.0564], ["Ga", 0.999, 0.3322, 0.0559], ["N", 0.0, 0.5, 0.0696], ["N", 0.1667, 0.8333, 0.0696], ["N", 0.0, 0.0, 0.0696], ["N", 0.1667, 0.3333, 0.0696], ["N", 0.3333, 0.6667, 0.0696], ["N", 0.3333, 0.1667, 0.0696], ["N", 0.5, 0.5, 0.0696], ["N", 0.6667, 0.8333, 0.0696], ["N", 0.5, 0.0, 0.0696], ["N", 0.6667, 0.3333, 0.0696], ["N", 0.8333, 0.6667, 0.0696], ["N", 0.8333, 0.1667, 0.0696], ["Ga", 0.0, 0.5, 0.1116], ["Ga", 0.1667, 0.8333, 0.1116], ["Ga", 0.0, 0.0, 0.1116], ["Ga", 0.1667, 0.3333, 0.1116], ["Ga", 0.3333, 0.6667, 0.1116], ["Ga", 0.3333, 0.1667, 0.1116], ["Ga", 0.5, 0.5, 0.1116], ["Ga", 0.6667, 0.8333, 0.1116], ["Ga", 0.5, 0.0, 0.1116], ["Ga", 0.6667, 0.3333, 0.1116], ["Ga", 0.8333, 0.6667, 0.1116], ["Ga", 0.8333, 0.1667, 0.1116], ["N", 0.1667, 0.6667, 0.1254], ["N", 0.3333, 1.0, 0.1254], ["N", 0.1667, 0.1667, 0.1254], ["N", 0.3333, 0.5, 0.1254], ["N", 0.5, 0.8333, 0.1254], ["N", 0.5, 0.3333, 0.1254], ["N", 0.6667, 0.6667, 0.1254], ["N", 0.8333, 1.0, 0.1254], ["N", 0.6667, 0.1667, 0.1254], ["N", 0.8333, 0.5, 0.1254], ["N", 0.0, 0.8333, 0.1254], ["N", 1.0, 0.3333, 0.1254], ["Ga", 0.1667, 0.6667, 0.1675], ["Ga", 0.3333, 1.0, 0.1675], ["Ga", 0.1667, 0.1667, 0.1675], ["Ga", 0.3333, 0.5, 0.1675], ["Ga", 0.5, 0.8333, 0.1675], ["Ga", 0.5, 0.3333, 0.1675], ["Ga", 0.6667, 0.6667, 0.1675], ["Ga", 0.8333, 1.0, 0.1675], ["Ga", 0.6667, 0.1667, 0.1675], ["Ga", 0.8333, 0.5, 0.1675], ["Ga", 0.0, 0.8333, 0.1675], ["Ga", 1.0, 0.3333, 0.1675], ["N", 0.0, 0.5, 0.1812], ["N", 0.1667, 0.8333, 0.1812], ["N", 0.0, 0.0, 0.1812], ["N", 0.1667, 0.3333, 0.1812], ["N", 0.3333, 0.6667, 0.1812], ["N", 0.3333, 0.1667, 0.1812], ["N", 0.5, 0.5, 0.1812], ["N", 0.6667, 0.8333, 0.1812], ["N", 0.5, 0.0, 0.1812], ["N", 0.6667, 0.3333, 0.1812], ["N", 0.8333, 0.6667, 0.1812], ["N", 0.8333, 0.1667, 0.1812], ["Ga", 0.0, 0.5, 0.2233], ["Ga", 0.1667, 0.8333, 0.2233], ["Ga", 0.0, 0.0, 0.2233], ["Ga", 0.1667, 0.3333, 0.2233], ["Ga", 0.3333, 0.6667, 0.2233], ["Ga", 0.3333, 0.1667, 0.2233], ["Ga", 0.5, 0.5, 0.2233], ["Ga", 0.6667, 0.8333, 0.2233], ["Ga", 0.5, 0.0, 0.2233], ["Ga", 0.6667, 0.3333, 0.2233], ["Ga", 0.8333, 0.6667, 0.2233], ["Ga", 0.8333, 0.1667, 0.2233], ["N", 0.1667, 0.6667, 0.2371], ["N", 0.3333, 1.0, 0.2371], ["N", 0.1667, 0.1667, 0.2371], ["N", 0.3333, 0.5, 0.2371], ["N", 0.5, 0.8333, 0.2371], ["N", 0.5, 0.3333, 0.2371], ["N", 0.6667, 0.6667, 0.2371], ["N", 0.8333, 1.0, 0.2371], ["N", 0.6667, 0.1667, 0.2371], ["N", 0.8333, 0.5, 0.2371], ["N", 0.0, 0.8333, 0.2371], ["N", 1.0, 0.3333, 0.2371], ["H", 0.3333, 1.0, 0.259], ["H", 0.1667, 0.1667, 0.259], ["H", 0.3333, 0.5, 0.259], ["H", 0.5, 0.8333, 0.259], ["H", 0.6667, 0.6667, 0.259], ["H", 0.6667, 0.1667, 0.259], ["H", 0.8333, 0.5, 0.259], ["H", 0.0, 0.8333, 0.259], ["H", 1.0, 0.3333, 0.259], ["Hf", 0.9787, 0.0424, 0.8856], ["Hf", 0.1965, 0.1047, 0.7773], ["O", 0.6525, 0.8187, 0.9566], ["Hf", 0.5099, 0.14, 0.6614], ["O", 0.3038, 0.58, 0.8096], ["O", 0.5847, 0.3582, 0.899], ["O", 0.7599, 0.9207, 0.6885], ["O", 0.6964, 0.1557, 0.8985], ["O", 0.359, 0.0613, 0.6923], ["O", 0.307, 0.5531, 0.9013], ["O", 0.6078, 0.0615, 0.6904], ["O", 0.6574, 0.3185, 0.6391], ["O", 0.0494, 0.1073, 0.7467], ["O", 0.9564, 0.4812, 0.6452], ["O", 0.8443, 0.0657, 0.8549], ["O", 0.9804, 0.7727, 0.7728], ["Hf", 0.1153, 0.4065, 0.8807], ["O", 0.8667, 0.1843, 0.6427], ["O", 0.0151, 0.5177, 0.7989], ["O", 0.9965, 0.8772, 0.9113], ["Hf", 0.02, 0.7549, 0.8803], ["O", 0.8733, 0.2235, 0.8083], ["O", 0.671, 0.531, 0.7465], ["Si", 0.9774, 0.3038, 0.9487], ["Hf", 0.1654, 0.0671, 0.9417], ["O", 0.4203, 0.1853, 0.7946], ["O", 0.5979, 0.3122, 0.6905], ["O", 0.936, 0.3742, 0.8626], ["O", 0.1918, 0.5913, 0.8584], ["O", 0.9984, 0.3161, 0.9145], ["Hf", 0.5925, 0.3556, 0.7752], ["O", 0.2286, 0.7767, 0.7796], ["Hf", 0.6986, 0.2226, 0.7207], ["O", 0.1677, 0.8569, 0.6457], ["O", 0.9875, 0.8812, 0.6977], ["Hf", 0.1707, 0.9991, 0.6714], ["O", 0.6406, 0.6256, 0.9118], ["O", 0.5318, 0.7973, 0.9044], ["O", 0.8549, 0.3734, 0.6944], ["O", 0.355, 0.8513, 0.8407], ["O", 0.1901, 0.2637, 0.8023], ["Hf", 0.3589, 0.5222, 0.6669], ["O", 0.1851, 0.9723, 0.8098], ["O", 0.97, 0.9639, 0.9624], ["O", 0.8215, 0.1633, 0.9578], ["O", 0.5286, 0.2083, 0.7415], ["Si", 0.6455, 0.5315, 0.8233], ["O", 0.1752, 0.8782, 0.9621], ["Hf", 0.4801, 0.1525, 0.8907], ["O", 0.5112, 0.4764, 0.8003], ["Si", 0.1367, 0.8092, 0.7577], ["O", 0.7766, 0.3588, 0.7576], ["O", 0.6014, 0.518, 0.857], ["O", 0.7798, 0.1214, 0.7426], ["O", 0.5727, 0.1518, 0.8484], ["Hf", 0.3165, 0.8754, 0.9371], ["O", 0.8244, 0.649, 0.641], ["O", 0.8142, 0.9703, 0.9122], ["Hf", 0.3259, 0.4587, 0.7846], ["Hf", 0.3766, 0.0451, 0.8277], ["Hf", 0.8721, 0.6995, 0.7317], ["O", 0.51, 0.9912, 0.9575], ["O", 0.5168, 0.987, 0.6392], ["Si", 0.6626, 0.521, 0.8895], ["O", 0.9761, 0.0016, 0.7999], ["O", 0.2136, 0.974, 0.7496], ["O", 0.0004, 0.976, 0.6443], ["O", 0.048, 0.7224, 0.8388], ["O", 0.4987, 0.7035, 0.693], ["O", 0.1367, 0.162, 0.9099], ["O", 0.323, 0.0543, 0.9213], ["O", 0.3107, 0.2001, 0.966], ["O", 0.1228, 0.3868, 0.7585], ["Hf", 0.9955, 0.3357, 0.6678], ["O", 0.2176, 0.1846, 0.6959], ["Hf", 0.0015, 0.1614, 0.8223], ["O", 0.3405, 0.7017, 0.9561], ["O", 0.454, 0.9546, 0.9008], ["Hf", 0.7699, 0.1977, 0.858], ["Hf", 0.839, 0.8146, 0.6656], ["O", 0.4786, 0.4821, 0.6425], ["Hf", 0.7828, 0.4725, 0.6664], ["O", 0.3267, 0.2892, 0.7509], ["Hf", 0.1874, 0.6669, 0.8167], ["Hf", 0.1612, 0.2988, 0.7225], ["Hf", 0.8165, 0.7988, 0.9369], ["Hf", 0.9399, 0.3582, 0.7756], ["O", 0.3266, 0.1005, 0.863], ["O", 0.4345, 0.4436, 0.7029], ["O", 0.0591, 0.7074, 0.7302], ["Hf", 0.6491, 0.9918, 0.9247], ["O", 0.4275, 0.5938, 0.7532], ["O", 0.1836, 0.4471, 0.6941], ["O", 0.4637, 0.5112, 0.9617], ["O", 0.6987, 0.4251, 0.812], ["O", 0.39, 0.6953, 0.6444], ["O", 0.0981, 0.2791, 0.963], ["Hf", 0.5763, 0.8769, 0.6677], ["Hf", 0.3524, 0.753, 0.8792], ["O", 0.1734, 0.3879, 0.642], ["O", 0.7627, 0.6914, 0.8176], ["Hf", 0.8653, 0.0178, 0.7258], ["O", 0.3419, 0.1437, 0.6425], ["O", 0.7642, 0.8039, 0.7376], ["Hf", 0.4581, 0.6285, 0.932], ["O", 0.9808, 0.4431, 0.9612], ["O", 0.1927, 0.7583, 0.9014], ["O", 0.7697, 0.6239, 0.6932], ["O", 0.6867, 0.8283, 0.6399], ["O", 0.8346, 0.598, 0.8876], ["Hf", 0.4103, 0.2488, 0.7131], ["O", 0.9749, 0.1964, 0.7008], ["Hf", 0.9653, 0.8239, 0.8153], ["O", 0.1035, 0.2406, 0.8602], ["O", 0.9867, 0.9037, 0.8578], ["O", 0.8226, 0.6638, 0.9618], ["Hf", 0.5634, 0.6218, 0.7258]]}, "structure_after_r2scan": {"lattice_angstrom": [[9.567, 5.524, 0.0], [-9.567, 5.524, 0.0], [0.0, 0.0, 46.523]], "sites_fractional": [["Ga", 0.9985, 0.4999, 0.605], ["Ga", 0.1694, 0.8357, 0.6067], ["Ga", 0.0022, 0.9998, 0.604], ["Ga", 0.1699, 0.3415, 0.6035], ["Ga", 0.3414, 0.6705, 0.6052], ["Ga", 0.336, 0.1664, 0.6029], ["Ga", 0.5005, 0.4981, 0.6035], ["Ga", 0.6706, 0.8316, 0.6004], ["Ga", 0.5025, 0.9961, 0.5995], ["Ga", 0.6681, 0.3318, 0.5992], ["Ga", 0.8349, 0.6649, 0.6012], ["Ga", 0.8388, 0.1686, 0.6041], ["N", 0.1696, 0.6678, 0.5925], ["N", 0.3341, 0.998, 0.5891], ["N", 0.1684, 0.1699, 0.5911], ["N", 0.3369, 0.504, 0.5891], ["N", 0.5035, 0.8308, 0.588], ["N", 0.5001, 0.3322, 0.5885], ["N", 0.6675, 0.6632, 0.5885], ["N", 0.8383, 0.002, 0.5893], ["N", 0.6712, 0.1651, 0.5884], ["N", 0.8361, 0.4998, 0.5884], ["N", 0.0034, 0.8339, 0.5898], ["N", 0.0019, 0.3372, 0.5893], ["Ga", 0.1672, 0.667, 0.549], ["Ga", 0.3323, 0.9992, 0.5474], ["Ga", 0.1667, 0.1675, 0.5481], ["Ga", 0.3338, 0.501, 0.5477], ["Ga", 0.4997, 0.8319, 0.5466], ["Ga", 0.4992, 0.3334, 0.547], ["Ga", 0.6662, 0.6654, 0.5469], ["Ga", 0.8347, 0.0011, 0.5474], ["Ga", 0.6681, 0.1663, 0.5468], ["Ga", 0.8348, 0.5005, 0.5468], ["Ga", 0.0013, 0.8339, 0.5478], ["Ga", 0.0003, 0.3343, 0.5477], ["N", 0.0, 0.5, 0.5335], ["N", 0.1667, 0.8333, 0.5335], ["N", 0.0, 0.0, 0.5335], ["N", 0.1667, 0.3333, 0.5335], ["N", 0.3333, 0.6667, 0.5335], ["N", 0.3333, 0.1667, 0.5335], ["N", 0.5, 0.5, 0.5335], ["N", 0.6667, 0.8333, 0.5335], ["N", 0.5, 0.0, 0.5335], ["N", 0.6667, 0.3333, 0.5335], ["N", 0.8333, 0.6667, 0.5335], ["N", 0.8333, 0.1667, 0.5335], ["Ga", 0.0, 0.5, 0.4914], ["Ga", 0.1667, 0.8333, 0.4914], ["Ga", 0.0, 0.0, 0.4914], ["Ga", 0.1667, 0.3333, 0.4914], ["Ga", 0.3333, 0.6667, 0.4914], ["Ga", 0.3333, 0.1667, 0.4914], ["Ga", 0.5, 0.5, 0.4914], ["Ga", 0.6667, 0.8333, 0.4914], ["Ga", 0.5, 0.0, 0.4914], ["Ga", 0.6667, 0.3333, 0.4914], ["Ga", 0.8333, 0.6667, 0.4914], ["Ga", 0.8333, 0.1667, 0.4914], ["N", 0.1667, 0.6667, 0.4777], ["N", 0.3333, 1.0, 0.4777], ["N", 0.1667, 0.1667, 0.4777], ["N", 0.3333, 0.5, 0.4777], ["N", 0.5, 0.8333, 0.4777], ["N", 0.5, 0.3333, 0.4777], ["N", 0.6667, 0.6667, 0.4777], ["N", 0.8333, 1.0, 0.4777], ["N", 0.6667, 0.1667, 0.4777], ["N", 0.8333, 0.5, 0.4777], ["N", 0.0, 0.8333, 0.4777], ["N", 1.0, 0.3333, 0.4777], ["Ga", 0.1667, 0.6667, 0.4356], ["Ga", 0.3333, 1.0, 0.4356], ["Ga", 0.1667, 0.1667, 0.4356], ["Ga", 0.3333, 0.5, 0.4356], ["Ga", 0.5, 0.8333, 0.4356], ["Ga", 0.5, 0.3333, 0.4356], ["Ga", 0.6667, 0.6667, 0.4356], ["Ga", 0.8333, 1.0, 0.4356], ["Ga", 0.6667, 0.1667, 0.4356], ["Ga", 0.8333, 0.5, 0.4356], ["Ga", 0.0, 0.8333, 0.4356], ["Ga", 1.0, 0.3333, 0.4356], ["N", 0.0, 0.5, 0.4219], ["N", 0.1667, 0.8333, 0.4219], ["N", 0.0, 0.0, 0.4219], ["N", 0.1667, 0.3333, 0.4219], ["N", 0.3333, 0.6667, 0.4219], ["N", 0.3333, 0.1667, 0.4219], ["N", 0.5, 0.5, 0.4219], ["N", 0.6667, 0.8333, 0.4219], ["N", 0.5, 0.0, 0.4219], ["N", 0.6667, 0.3333, 0.4219], ["N", 0.8333, 0.6667, 0.4219], ["N", 0.8333, 0.1667, 0.4219], ["Ga", 0.0, 0.5, 0.3798], ["Ga", 0.1667, 0.8333, 0.3798], ["Ga", 0.0, 0.0, 0.3798], ["Ga", 0.1667, 0.3333, 0.3798], ["Ga", 0.3333, 0.6667, 0.3798], ["Ga", 0.3333, 0.1667, 0.3798], ["Ga", 0.5, 0.5, 0.3798], ["Ga", 0.6667, 0.8333, 0.3798], ["Ga", 0.5, 0.0, 0.3798], ["Ga", 0.6667, 0.3333, 0.3798], ["Ga", 0.8333, 0.6667, 0.3798], ["Ga", 0.8333, 0.1667, 0.3798], ["N", 0.1667, 0.6667, 0.366], ["N", 0.3333, 1.0, 0.366], ["N", 0.1667, 0.1667, 0.366], ["N", 0.3333, 0.5, 0.366], ["N", 0.5, 0.8333, 0.366], ["N", 0.5, 0.3333, 0.366], ["N", 0.6667, 0.6667, 0.366], ["N", 0.8333, 1.0, 0.366], ["N", 0.6667, 0.1667, 0.366], ["N", 0.8333, 0.5, 0.366], ["N", 0.0, 0.8333, 0.366], ["N", 1.0, 0.3333, 0.366], ["H", 0.3333, 1.0, 0.3441], ["H", 0.1667, 0.1667, 0.3441], ["H", 0.3333, 0.5, 0.3441], ["H", 0.5, 0.8333, 0.3441], ["H", 0.6667, 0.6667, 0.3441], ["H", 0.6667, 0.1667, 0.3441], ["H", 0.8333, 0.5, 0.3441], ["H", 0.0, 0.8333, 0.3441], ["H", 1.0, 0.3333, 0.3441], ["Ga", 0.9987, 0.4953, 0.9992], ["Ga", 0.1645, 0.8381, 0.0005], ["Ga", 0.9951, 0.9977, 0.0015], ["Ga", 0.1614, 0.3281, 0.0005], ["Ga", 0.3316, 0.6686, 0.9965], ["Ga", 0.3315, 0.1696, 0.0027], ["Ga", 0.4948, 0.5006, 0.9992], ["Ga", 0.6632, 0.8298, 0.9979], ["Ga", 0.5021, 0.9999, 0.9985], ["Ga", 0.6666, 0.3356, 0.0068], ["Ga", 0.832, 0.6675, 0.0004], ["Ga", 0.8332, 0.1661, 0.9987], ["N", 0.165, 0.668, 0.0117], ["N", 0.338, 0.0025, 0.0138], ["N", 0.1605, 0.1633, 0.0158], ["N", 0.3265, 0.5005, 0.013], ["N", 0.4989, 0.8326, 0.0125], ["N", 0.5016, 0.3384, 0.0146], ["N", 0.6639, 0.6665, 0.0136], ["N", 0.8265, 0.9979, 0.013], ["N", 0.6662, 0.1667, 0.0129], ["N", 0.8349, 0.5014, 0.0138], ["N", 0.9984, 0.8325, 0.0149], ["N", 0.9943, 0.3296, 0.0151], ["Ga", 0.1673, 0.6667, 0.0547], ["Ga", 0.3343, 1.0, 0.0557], ["Ga", 0.1649, 0.1665, 0.0566], ["Ga", 0.3318, 0.5005, 0.055], ["Ga", 0.4998, 0.8323, 0.0548], ["Ga", 0.499, 0.3348, 0.0568], ["Ga", 0.6661, 0.6672, 0.0553], ["Ga", 0.832, 0.9994, 0.0552], ["Ga", 0.6668, 0.1647, 0.056], ["Ga", 0.8358, 0.5022, 0.0563], ["Ga", 0.0002, 0.8335, 0.0562], ["Ga", 0.9993, 0.3325, 0.0559], ["N", 0.0, 0.5, 0.0696], ["N", 0.1667, 0.8333, 0.0696], ["N", 0.0, 0.0, 0.0696], ["N", 0.1667, 0.3333, 0.0696], ["N", 0.3333, 0.6667, 0.0696], ["N", 0.3333, 0.1667, 0.0696], ["N", 0.5, 0.5, 0.0696], ["N", 0.6667, 0.8333, 0.0696], ["N", 0.5, 0.0, 0.0696], ["N", 0.6667, 0.3333, 0.0696], ["N", 0.8333, 0.6667, 0.0696], ["N", 0.8333, 0.1667, 0.0696], ["Ga", 0.0, 0.5, 0.1116], ["Ga", 0.1667, 0.8333, 0.1116], ["Ga", 0.0, 0.0, 0.1116], ["Ga", 0.1667, 0.3333, 0.1116], ["Ga", 0.3333, 0.6667, 0.1116], ["Ga", 0.3333, 0.1667, 0.1116], ["Ga", 0.5, 0.5, 0.1116], ["Ga", 0.6667, 0.8333, 0.1116], ["Ga", 0.5, 0.0, 0.1116], ["Ga", 0.6667, 0.3333, 0.1116], ["Ga", 0.8333, 0.6667, 0.1116], ["Ga", 0.8333, 0.1667, 0.1116], ["N", 0.1667, 0.6667, 0.1254], ["N", 0.3333, 1.0, 0.1254], ["N", 0.1667, 0.1667, 0.1254], ["N", 0.3333, 0.5, 0.1254], ["N", 0.5, 0.8333, 0.1254], ["N", 0.5, 0.3333, 0.1254], ["N", 0.6667, 0.6667, 0.1254], ["N", 0.8333, 1.0, 0.1254], ["N", 0.6667, 0.1667, 0.1254], ["N", 0.8333, 0.5, 0.1254], ["N", 0.0, 0.8333, 0.1254], ["N", 1.0, 0.3333, 0.1254], ["Ga", 0.1667, 0.6667, 0.1675], ["Ga", 0.3333, 1.0, 0.1675], ["Ga", 0.1667, 0.1667, 0.1675], ["Ga", 0.3333, 0.5, 0.1675], ["Ga", 0.5, 0.8333, 0.1675], ["Ga", 0.5, 0.3333, 0.1675], ["Ga", 0.6667, 0.6667, 0.1675], ["Ga", 0.8333, 1.0, 0.1675], ["Ga", 0.6667, 0.1667, 0.1675], ["Ga", 0.8333, 0.5, 0.1675], ["Ga", 0.0, 0.8333, 0.1675], ["Ga", 1.0, 0.3333, 0.1675], ["N", 0.0, 0.5, 0.1812], ["N", 0.1667, 0.8333, 0.1812], ["N", 0.0, 0.0, 0.1812], ["N", 0.1667, 0.3333, 0.1812], ["N", 0.3333, 0.6667, 0.1812], ["N", 0.3333, 0.1667, 0.1812], ["N", 0.5, 0.5, 0.1812], ["N", 0.6667, 0.8333, 0.1812], ["N", 0.5, 0.0, 0.1812], ["N", 0.6667, 0.3333, 0.1812], ["N", 0.8333, 0.6667, 0.1812], ["N", 0.8333, 0.1667, 0.1812], ["Ga", 0.0, 0.5, 0.2233], ["Ga", 0.1667, 0.8333, 0.2233], ["Ga", 0.0, 0.0, 0.2233], ["Ga", 0.1667, 0.3333, 0.2233], ["Ga", 0.3333, 0.6667, 0.2233], ["Ga", 0.3333, 0.1667, 0.2233], ["Ga", 0.5, 0.5, 0.2233], ["Ga", 0.6667, 0.8333, 0.2233], ["Ga", 0.5, 0.0, 0.2233], ["Ga", 0.6667, 0.3333, 0.2233], ["Ga", 0.8333, 0.6667, 0.2233], ["Ga", 0.8333, 0.1667, 0.2233], ["N", 0.1667, 0.6667, 0.2371], ["N", 0.3333, 1.0, 0.2371], ["N", 0.1667, 0.1667, 0.2371], ["N", 0.3333, 0.5, 0.2371], ["N", 0.5, 0.8333, 0.2371], ["N", 0.5, 0.3333, 0.2371], ["N", 0.6667, 0.6667, 0.2371], ["N", 0.8333, 1.0, 0.2371], ["N", 0.6667, 0.1667, 0.2371], ["N", 0.8333, 0.5, 0.2371], ["N", 0.0, 0.8333, 0.2371], ["N", 1.0, 0.3333, 0.2371], ["H", 0.3333, 1.0, 0.259], ["H", 0.1667, 0.1667, 0.259], ["H", 0.3333, 0.5, 0.259], ["H", 0.5, 0.8333, 0.259], ["H", 0.6667, 0.6667, 0.259], ["H", 0.6667, 0.1667, 0.259], ["H", 0.8333, 0.5, 0.259], ["H", 0.0, 0.8333, 0.259], ["H", 1.0, 0.3333, 0.259], ["Hf", 0.9917, 0.0564, 0.8853], ["Hf", 0.2032, 0.1135, 0.7773], ["O", 0.6651, 0.829, 0.9567], ["Hf", 0.5131, 0.1421, 0.6614], ["O", 0.3158, 0.5926, 0.8077], ["O", 0.5999, 0.3712, 0.8993], ["O", 0.7629, 0.922, 0.689], ["O", 0.7121, 0.1708, 0.8981], ["O", 0.3618, 0.0633, 0.6921], ["O", 0.3212, 0.5657, 0.9017], ["O", 0.6102, 0.0645, 0.6901], ["O", 0.6603, 0.3204, 0.6391], ["O", 0.052, 0.1118, 0.7474], ["O", 0.957, 0.4822, 0.6451], ["O", 0.8596, 0.0836, 0.855], ["O", 0.998, 0.793, 0.7726], ["Hf", 0.1322, 0.4208, 0.8809], ["O", 0.8684, 0.1864, 0.6429], ["O", 0.03, 0.5442, 0.7984], ["O", 0.011, 0.8902, 0.9116], ["Hf", 0.0343, 0.7677, 0.8806], ["O", 0.8942, 0.2462, 0.8082], ["O", 0.6846, 0.5389, 0.7469], ["Si", 0.9862, 0.3169, 0.9485], ["Hf", 0.1775, 0.0761, 0.9411], ["O", 0.4352, 0.1987, 0.7946], ["O", 0.5997, 0.3133, 0.6904], ["O", 0.9546, 0.3914, 0.8626], ["O", 0.2154, 0.6037, 0.8574], ["O", 0.0108, 0.3305, 0.9145], ["Hf", 0.6088, 0.3665, 0.7751], ["O", 0.248, 0.7964, 0.7795], ["Hf", 0.7026, 0.2236, 0.7209], ["O", 0.1708, 0.8582, 0.6457], ["O", 0.9925, 0.8812, 0.6977], ["Hf", 0.1744, 0.0011, 0.6713], ["O", 0.6536, 0.6379, 0.9117], ["O", 0.5462, 0.8105, 0.9048], ["O", 0.857, 0.3755, 0.6945], ["O", 0.3724, 0.8668, 0.8405], ["O", 0.2047, 0.2755, 0.8024], ["Hf", 0.3621, 0.524, 0.6671], ["O", 0.1991, 0.9854, 0.81], ["O", 0.9822, 0.9766, 0.9622], ["O", 0.8313, 0.1728, 0.9575], ["O", 0.5377, 0.2176, 0.7416], ["Si", 0.6599, 0.5424, 0.8233], ["O", 0.1869, 0.8856, 0.9617], ["Hf", 0.4946, 0.1654, 0.8905], ["O", 0.5257, 0.4883, 0.8005], ["Si", 0.1529, 0.8245, 0.7575], ["O", 0.7882, 0.3623, 0.7576], ["O", 0.6161, 0.5301, 0.857], ["O", 0.7685, 0.1095, 0.7423], ["O", 0.5877, 0.1656, 0.8484], ["Hf", 0.3301, 0.8861, 0.9366], ["O", 0.8238, 0.6498, 0.6411], ["O", 0.8274, 0.9829, 0.9121], ["Hf", 0.3412, 0.469, 0.7841], ["Hf", 0.3922, 0.0613, 0.8274], ["Hf", 0.8857, 0.7099, 0.7317], ["O", 0.5221, 0.0009, 0.9577], ["O", 0.5206, 0.9893, 0.6391], ["Si", 0.6769, 0.5337, 0.8896], ["O", 0.9889, 0.0146, 0.801], ["O", 0.2282, 0.9893, 0.7488], ["O", 0.003, 0.9776, 0.6444], ["O", 0.0666, 0.7384, 0.8395], ["O", 0.5045, 0.7042, 0.6924], ["O", 0.1489, 0.1742, 0.91], ["O", 0.3377, 0.0663, 0.9213], ["O", 0.3184, 0.2086, 0.9662], ["O", 0.1334, 0.397, 0.7586], ["Hf", 0.9979, 0.3381, 0.668], ["O", 0.2196, 0.1871, 0.6959], ["Hf", 0.0172, 0.1781, 0.8223], ["O", 0.3513, 0.7124, 0.9563], ["O", 0.4705, 0.9689, 0.9007], ["Hf", 0.7867, 0.2165, 0.8578], ["Hf", 0.8414, 0.8166, 0.6658], ["O", 0.4801, 0.4842, 0.6422], ["Hf", 0.7836, 0.4737, 0.6668], ["O", 0.3298, 0.2953, 0.7507], ["Hf", 0.207, 0.6857, 0.8165], ["Hf", 0.1635, 0.3011, 0.7227], ["Hf", 0.83, 0.8115, 0.9367], ["Hf", 0.9592, 0.3831, 0.7762], ["O", 0.3422, 0.1154, 0.8629], ["O", 0.4418, 0.4454, 0.7027], ["O", 0.0729, 0.7161, 0.731], ["Hf", 0.6648, 0.0079, 0.9246], ["O", 0.4424, 0.5991, 0.7523], ["O", 0.1865, 0.4484, 0.6941], ["O", 0.4751, 0.522, 0.9617], ["O", 0.7139, 0.4362, 0.8122], ["O", 0.3916, 0.6963, 0.6444], ["O", 0.109, 0.2966, 0.9629], ["Hf", 0.5798, 0.8797, 0.668], ["Hf", 0.3702, 0.767, 0.8787], ["O", 0.1749, 0.3892, 0.642], ["O", 0.778, 0.7022, 0.8176], ["Hf", 0.8672, 0.0208, 0.7265], ["O", 0.3445, 0.1453, 0.6423], ["O", 0.7744, 0.8091, 0.7378], ["Hf", 0.472, 0.6411, 0.9321], ["O", 0.9828, 0.4524, 0.9612], ["O", 0.209, 0.7715, 0.9005], ["O", 0.7724, 0.6279, 0.6938], ["O", 0.6906, 0.8323, 0.64], ["O", 0.8488, 0.6105, 0.8879], ["Hf", 0.4125, 0.2492, 0.7134], ["O", 0.975, 0.2007, 0.7016], ["Hf", 0.9802, 0.8371, 0.8158], ["O", 0.1188, 0.2548, 0.8604], ["O", 0.9991, 0.9149, 0.8582], ["O", 0.8334, 0.6765, 0.9618], ["Hf", 0.5763, 0.626, 0.7245]]}, "definitions": "The barrier for holes is the channel's valence edge less the insulator's, and that for electrons is the insulator's conduction edge less the channel's. By our own rule, the glass's valence edge passes over one filled level for every 20 anions, which in oxides usually puts it 0.2 to 0.7 eV under the highest, and with nitrogen can put it further. Its conduction edge passes over up to as many empty levels that are spread over fewer than ten atoms.", "run_times": ["r²SCAN and HSE06 on the channel's crystal (4 atoms): 11 s on 16 vCPUs (Intel Xeon).", "melt, quench and vibrations of the glass with PET-MAD, 6 runs (99 atoms): 1,576 to 2,757 s each on 4 vCPUs (AMD EPYC).", "r²SCAN relaxation of the glass in the DFT code, 6 runs (99 atoms): 158 to 299 s each on 16 vCPUs (AMD EPYC, Intel Xeon).", "levels of the glass in the DFT code, once with HSE06 and twice with dielectric-dependent PBE0, 6 runs (99 atoms): 419 to 753 s each on 16 vCPUs (AMD EPYC, Intel Xeon).", "melt and quench of the insulator on the channel with PET-MAD, 10 runs (285 atoms): 712 to 1,735 s each on 16 vCPUs (AMD EPYC, Intel Xeon).", "r²SCAN relaxation of the stack in the DFT code, 10 runs (375 atoms): 466 to 1,391 s each on 16 vCPUs (AMD EPYC, Intel Xeon)."]}